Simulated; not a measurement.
{"formula": "ScInGa2", "space_group": "P4/mmm", "property": "surface energy and work function", "of": {"face": "(1 0 0)", "terminations": ["ScGa, with InGa at 2.14 Å beneath it as cut", "InGa, with ScGa at 2.14 Å beneath it as cut"]}, "method": {"name": "r²SCAN on a slab", "program": "dft", "known_error": "In our r²SCAN tests, work functions were 0.2 eV too low on average and up to 0.7 (37 faces of 16 crystals), and five elements' mean surface energies within 21% of measurement; compounds' are untested."}, "notes": ["The surface stress is rough: in our test on one face of a metal, it went from 0.8 to 1.9 N/m with the mesh and the thickness.", "The cut breaks 11.3 Ga–Ga (3.03 Å), 11.3 In–Ga (2.97 Å), 11.3 Sc–Ga (2.97 Å) and 11.3 Sc–In (3.03 Å) bonds per nm², for the two new faces together.", "The slab's two sides differ, so its energy and stress are their means, and any pair of numbers is in the order of the terminations.", "The slab is bare and stoichiometric. A learned potential (PET-OMat) chose its cut and starting positions, from which r²SCAN relaxed it, with its middle held. A reconstruction may have been missed, and no other thickness was tried."], "structure": {"cell": {"a": 4.282, "c": 4.122}, "sites": [["Sc", "1a", 0, 0, 0], ["In", "1c", 0.5, 0.5, 0], ["Ga", "2e", 0, 0.5, 0.5]], "relaxed_in": "r²SCAN", "starting_structure": "a calculated one from the Alexandria database", "slab": {"atoms": 16, "thickness_A": 17.1, "surface_cell": {"a": 4.12, "b": 4.28, "gamma": 90.0}}}, "values": {"mean_surface_energy_J_per_m2": 0.9, "work_function_eV": [3.48, 4.2], "mean_tensile_surface_stress_averaged_over_directions_N_per_m": 2.2, "outer_atoms_move_out_from_slab_middle_A": [{"Sc": -0.08, "Ga": 0.01}, {"In": 0.21, "Ga": -0.1}]}, "ground_state": {"method": "r²SCAN", "program": "dft", "energy_above_hull_meV_per_atom": 38, "magnetic_order": "none"}, "run_times": {"this_property": ["The learned potential PET-OMat, first guess at the structure, which DFT may not use (4 atoms): 13 s on 4 vCPUs (AMD EPYC).", "The learned potential PET-OMat, screening and relaxations of candidate slabs, 3 runs (at most 112 atoms): from 29 s (1 face) to 2.1 min (13 faces) on 16 vCPUs (AMD EPYC), summing to 3.1 min.", "r²SCAN relaxation in a fixed cell, 4 runs (cell with vacuum): from 8 s (16 atoms, 81 k-points, 4 steps) to 51 s (32 atoms, 36 k-points, 5 steps) on 16 vCPUs, summing to 2.1 min.", "r²SCAN single point, 3 runs (cell with vacuum): from 14 s (16 atoms, 182 k-points) to 42 s (32 atoms, 81 k-points) on 16 vCPUs, summing to 74 s.", "r²SCAN single point, 5 runs: from 24 s (8 atoms, 1,296 k-points) to 69 s (16 atoms, 169 k-points, cell with vacuum) on 4 vCPUs (Intel Xeon), summing to 3.3 min.", "Together these used 1.9 vCPU-hours.", "These runs were for 4 cuts of its faces together."]}}